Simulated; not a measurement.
{"formula": "CuMgSnS4", "space_group": "Imma", "property": "dielectric response", "method": {"name": "PBEsol+U (U = 7 eV on Cu) perturbation theory, at 0 K", "program": "dft", "known_error": "In our tests of PBEsol on magnetic insulators, nearly all with a U, the electronic permittivity was typically 17% above the measured one (17 crystals, whose mean errors ran from 5 to 40%), and the static one typically 15% off, mostly too high, and at worst by about 43% (19, many measured at room temperature)."}, "notes": ["HSE06, or a U, can also open a gap in a crystal that is really a metal, and an insulator's response then doesn't apply to it."], "caution": "Some of these results are doubtful; see the notes after them.", "values": {"static_permittivity": null, "electronic_permittivity": null, "ionic_permittivity": null, "refractive_index": null, "principal_refractive_indices": null, "birefringence": null, "reflectance_below_the_gap": null, "electronic_polarisability_Å3_per_formula_unit": null, "static_permittivity_tensor": null, "electronic_permittivity_tensor": null, "born_charges_e": null, "infrared_active_frequencies_cm-1": null, "permittivity_that_each_adds": null, "other_optical_frequencies_cm-1": null, "highest_polar_longitudinal_frequency_cm-1": null}, "structure": {"cell": {"a": 7.249, "b": 7.438, "c": 10.311}, "sites": [["Cu", "4e", 0, 0.25, 0.639], ["Mg", "4c", 0.25, 0.25, 0.25], ["Sn", "4a", 0, 0, 0], ["S", "8h", 0, 0.0085, 0.2449], ["S", "8i", 0.2499, 0.25, 0.499]], "relaxed_in": "r²SCAN", "starting_structure": "a calculated one from the Alexandria database"}, "ground_state": {"method": "r²SCAN", "program": "dft", "energy_above_hull_meV_per_atom": 95, "magnetic_order": "antiferromagnetic", "kind_of_order_is_decided_in_this_method": false}, "notes_on_the_results": {"notes": ["No permittivity is given. In r²SCAN the gap is under 0.3 eV, so the crystal was relaxed again in PBEsol+U, with a U of 7 eV on Cu. These results are for that crystal, and the structure that is given is the one from which it began. The new cell is 1.3% smaller. In PBEsol+U the crystal has no gap, so it screens a steady field completely.", "The crystal has no gap in r²SCAN, and a separate run found one of 0.15 eV in HSE06. That gap is without spin–orbit coupling, which could narrow or close it.", "The remaining notes are on the crystal's structure and ground state.", "The magnetic order is undecided, since the lowest states are too close to rank with confidence. Only some starts reach its moments, and DFT often gives such a metal moments that the real one lacks, so this one's may not be real."]}, "run_times": {"this_property": ["PBEsol+U single point, 2 runs (14 atoms): 48 s (45 k-points, spin-polarised) and 57 s (7×7×7 k-mesh) on 4 vCPUs (Intel Xeon).", "PBEsol+U relaxation (14 atoms, 5×5×5 k-mesh, 7 steps): 18 s on 16 vCPUs (Intel Xeon).", "PBEsol+U single point with band energies (14 atoms, 7×7×7 k-mesh, bands at 152 k-points): 8 s on 16 vCPUs (AMD EPYC).", "Together these used 14 vCPU-minutes."]}}